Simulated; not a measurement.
{"step": "TiCl4* → TiCl3* + Cl*", "covered_by": "Cl*, 8 in the cell, or 5.9 a nm²", "face": "C54-TiSi₂(111)", "about": "Part of a network of reactions for the thermal atomic layer deposition of TiSi2 on itself. The slab was cut from the crystal at rev-vdW-DF2's lattice (a = 4.805, b = 8.267, c = 8.541 Å), and is 6.9 Å thick, with its lowest 42% of atoms held and Si outermost. In rev-vdW-DF2 it had the lowest surface energy of 26 endings of 9 low-index faces that aren't polar, each in its smallest cell, at chemical potentials midway between those of the film's equilibria with its two neighbouring solids. In rev-vdW-DF2's tests of this slab with Cl, CO and an adatom, a finer k-mesh than the energies' moved an energy of adsorption by up to 0.01 eV (1.1%), a wider cell (where the site was the same) by 0.006 eV (0.5%), and more held layers by 0.04 eV (3.5%), where the percentages are of those energies' mean size. The film is taken to be this form of the crystal, though it may grow in another, or be amorphous.", "method": "Plane-wave PAW DFT in our DFT code. rev-vdW-DF2 made the structures and vibrations, from starts that learned potentials proposed, and r²SCAN+rVV10, optB88-vdW and RPBE are single points on those structures. optB88-vdW is close kin to rev-vdW-DF2, so their agreement shows little. RPBE has no dispersion, so it binds large fragments too weakly, to the slab and to each other. A star marks what is adsorbed. Energies are electronic, with no zero-point energy unless they say so. PET-MAD ran with D3 dispersion. The slab is Ti24Si48, with its lowest 30 atoms held, in a cell of 1.36 nm² by 22.5 Å, with a dipole correction. Its k-mesh is 2×2 shifted for structures and 3×3 for energies, which are extrapolated from a Gaussian smearing of 0.2 eV. Each energy had a search for lower electronic states. rev-vdW-DF2's also tested for a magnet, and the other methods have spin only where it found one. In a bond or a structure the slab's atoms are marked (s) and the layer's (l), and z is from the slab's highest atom under the layer alone. Atoms count as bonded within 1.22 times the sum of their covalent radii plus 0.1 Å, and hollows of different stacking aren't told apart. Wavenumbers are with the slab held still, so by the reduced mass the stretch of a bond to one of its atoms is too low, by up to about half where that atom is much the lighter. The layer is held still too, so the stretch of a heavy atom's bond to one of its light atoms can be several times too low. The layer's copies are spectators, and whatever the equation names is added to them. Every structure has that same count, which stay whole on the slab but are arranged anew, and its energy is taken against the layer alone, as its own search arranged it, which needn't be the lowest way. What is added can squeeze the spectators into the rest of a small cell, which can cost more than on a wide face at this coverage. Only a metal atom that is added, bare or in a complex, may bond to spectators, and not if one of its ligands is their like. Any other bond to one counts as another species, and so as another step. Whether such a layer would form, or last at a process's temperature, isn't tested here. Each reactant and product is at its lowest found, in a cell of its own with the whole layer. But TiCl4* was sought by landing the free molecule, so a lower form may lie behind a barrier. A path may pass through such a form, and the values still count from the given one.", "the_layer_alone_in_rev-vdW-DF2": {"copies_by_their_bonds": {"Cl to 1 Si and 1 Ti": 6, "Cl to 1 Si": 2}, "it_rebuilds_the_face": "It moves atoms of the slab by up to about 1.1 Å."}, "search": "The learned potential PET-MAD began 18 scans and 40 guesses with the bonds half made, tried tops in 80 further arrangements of the spectators, and refined the lowest. DFT tried 2 of its lowest paths, and a lower one may exist. Moves between sites, of the spectators too, are taken to be faster than the step.", "known_errors": ["Against 15 barriers of small molecules on Ru, Rh, Ir and NiAl, derived from measurements (three are those of functionals that match molecular beams, one of them RPBE), the mean absolute error was 0.41 eV (46% of the mean size) in rev-vdW-DF2, 0.50 (55%) in r²SCAN+rVV10, 0.35 (39%) in optB88-vdW and 0.16 (18%) in RPBE. On average rev-vdW-DF2 put the 7 from the gas 0.56 eV (77%) too low, the 5 splittings on the surface 0.29 eV (31%) too low and the 3 recombinations 0.28 eV (22%) too high. In rev-vdW-DF2, 29 differences between them of over 0.2 eV (0.87 on average) were 58% off, and 86% had the right sign. So rev-vdW-DF2 missed our pass mark (0.2 eV and 25%, with differences under 50% off and 85% right in sign). RPBE met it. Trends between faces are barely tested. No measured case had a halogen, a precursor or a large ligand, or was on Mo or a silicide.", "In all 26 whole reactions that were checked against tabulated enthalpies (of metal halides, carbonyls and RuO₄), all four methods put the way from the gaseous precursor to the film too far uphill, by a mean 1.6 to 1.9 eV a molecule (47% to 57% of the mean size). Their spread doesn't show this error, and how it's shared among the steps is unknown.", "That check is of clean faces. Among spectators only two values were checked, water's binding among O on Ru and CO's barrier to burning among O on Rh (with 0.44 of a layer, against the measured 0.5), and the mean absolute error was 0.18 eV (20% of the mean size) in rev-vdW-DF2, 0.33 (37%) in r²SCAN+rVV10, 0.18 (21%) in optB88-vdW and 0.27 (30%) in RPBE. These are too few for a pass.", "A lower arrangement may exist. A fragment that is no step's reactant has seldom had such a start.", "Of 161 random states and tops on covered faces, a search twice as long from another seed found one lower by over 0.1 eV for 29 (18%), by 1.12 eV at most, and only a higher one for 25. It found one for 1 of the 2 that had none.", "In 14 random cases with no spin in the narrower cells, VASP's r²SCAN+rVV10 gave the saddles' heights over their two ends within 0.008 eV of this program's on average (1.0% of their mean size), and 0.04 eV at worst."], "outcome": "The top is a saddle that was converged on DFT's forces, with a negative curvature along its mode. DFT relaxations from its two sides gave the structures before and after it. Those could stop at 0.05 eV/Å, so either may be a shelf and no true minimum.", "top_above_the_reactants_eV": {"covered": {"rev-vdW-DF2": 0.66, "r²SCAN+rVV10": 0.74, "optB88-vdW": 0.61, "RPBE": 0.47, "range": "0.27 eV, 44% of their mean size (0.13 eV without RPBE)"}, "clean": {"rev-vdW-DF2": 0.25, "r²SCAN+rVV10": 0.24, "optB88-vdW": 0.21, "RPBE": -0.05}}, "top_above_the_free_molecule_eV": {"covered": {"rev-vdW-DF2": -0.02, "r²SCAN+rVV10": 0.09, "optB88-vdW": -0.11, "RPBE": 1.96, "range": "2.07 eV, 380% of their mean size (0.20 eV without RPBE)", "signs": "differ"}, "clean": {"rev-vdW-DF2": -0.52, "r²SCAN+rVV10": -0.52, "optB88-vdW": -0.58, "RPBE": 0.63}}, "rise_of_the_top_from_the_clean_face_eV": {"rev-vdW-DF2": 0.5, "r²SCAN+rVV10": 0.61, "optB88-vdW": 0.47, "RPBE": 1.33, "range": "0.86 eV, 118% of their mean size (0.14 eV without RPBE)", "signs": "agree"}, "entrance": "PET-MAD pressed the molecule through the layer onto the slab and lifted it off in several ways, and DFT relaxed only the highest point of the lowest one or two, with the height of its centre held and springs that keep its bonds from stretching far, which can raise it. A point whose layer then moved by over 0.8 Å is passed over, so the easiest way in may be lower. It lay 4.2 Å from the slab, and at -0.06 eV against the free molecule in rev-vdW-DF2. So no clear barrier over the gas was seen, but the potential may hide one further in.", "rates": {"about": "By transition-state theory, at kT/h over the highest in free energy of the top and the two sides, with no tunnelling, diffusion or count of equivalent paths. Where two fragments meet, a constant is per site, and is to be multiplied by both coverages. The adsorbate's atoms vibrate harmonically on a rigid slab, with imaginary modes and those under 50 cm⁻¹ raised to that, which understates the entropy of what is loosely bound. They leave out the layer's own vibrations and the entropy of its arrangements. The products apart have no energy here, so no rise to them is counted.", "°C": [200, 300, 400], "forward": {"rev-vdW-DF2_zero_point_change_to_the_top_eV": -0.02, "rev-vdW-DF2_prefactor_over_the_top_at_300_°C_per_s": "9.3e+12", "log10_rate_constant_per_s": {"rev-vdW-DF2": [6.1, 7.3, 8.2], "r²SCAN+rVV10": [5.3, 6.6, 7.6], "optB88-vdW": [6.6, 7.7, 8.5], "RPBE": [8.2, 9.0, 9.6], "range": [2.9, 2.4, 2.0], "range_without_RPBE": [1.3, 1.1, 0.9]}}, "from_the_gas": {"about": "Of an ideal gas that is trapped at every collision, and then either leaves or takes this step, on 15 sites a nm². It assumes a free way to where the path begins, which may be a ready hole in the layer, so the real chance may be orders of magnitude lower.", "collisions_per_site_and_s_at_10_Pa": [5900.0, 5300.0, 4900.0], "log10_chance_per_collision_if_the_way_in_is_free": {"rev-vdW-DF2": [-4.6, -4.4, -4.3], "r²SCAN+rVV10": [-5.8, -5.4, -5.1], "optB88-vdW": [-3.6, -3.6, -3.6], "RPBE": [-25.7, -21.8, -19.1], "range": [22.1, 18.2, 15.5], "range_without_RPBE": [2.2, 1.8, 1.5]}}}, "in_rev-vdW-DF2": {"apart": {"TiCl4*": "Ti to 3 Si; Cl to 1 Si (×2); Cl to 1 Ti"}, "along_the_path": {"before": {"eV_against_the_top_on_the_structures_mesh": -0.57, "parting_Ti1–Cl4_Å": 2.31, "bonded": "Ti to 2 Si; Cl to 1 Si (×2); Cl to 1 Ti"}, "top": {"eV_against_the_top_on_the_structures_mesh": 0.0, "parting_Ti1–Cl4_Å": 3.37, "bonded": "Ti to 2 Si; Cl to 1 Si (×2); Cl to 1 Si and 1 Ti"}, "after": {"eV_against_the_top_on_the_structures_mesh": -0.03, "parting_Ti1–Cl4_Å": 3.82, "bonded": "Ti to 2 Si; Cl to 1 Si; Cl to 1 Si and 1 Ti"}}, "at_the_top": {"bonds_to_the_slab_Å": {"Ti1–Si(s)": [2.49, 2.7], "Cl3–Si(s)": [2.4], "Cl4–Si(s)": [2.43], "Cl4–Ti(s)": [2.58], "Cl5–Si(s)": [2.63]}, "own_bonds_Å": {"Ti1–Cl2": 2.21, "Ti1–Cl3": 2.35, "Ti1–Cl5": 2.28}, "bader_charge_e": -0.68, "bader_charges_e": {"Ti1": 1.62, "Cl2": -0.51, "Cl3": -0.61, "Cl4": -0.62, "Cl5": -0.55}, "work_function_eV": {"the_layer_alone": 5.36, "with_it": 5.45}, "wavenumbers_cm-1": "33i 51 62 70 94 101 117 129 142 158 206 211 310 348 421", "to_the_nearest_spectators_Å": ["Cl3–Cl(l) 3.17", "Cl5–Cl(l) 3.20", "Cl5–Cl(l) 3.23"], "structure_Å": "Ti1 0.00 0.00 1.43; Cl2 1.67 -0.25 2.86; Cl3 -0.51 2.26 1.82; Cl4 1.00 -3.18 0.94; Cl5 -1.91 -1.05 2.11; Si(s) -1.04 -0.14 -1.06; Si(s) 1.48 -0.39 -0.54; Si(s) -1.53 2.95 -0.23; Ti(s) -0.01 -2.51 -1.33; Si(s) 2.10 -3.86 -1.12; Si(s) -3.64 -1.17 0.14; Cl(l) -1.70 4.96 0.67; Cl(l) -4.14 0.85 0.83; Cl(l) -2.06 -4.27 1.90"}}, "notes": ["Where a top lies below the reactants or the products, the barrier is only the rise to the higher of those.", "In RPBE the reactant lies above the free molecule at this structure, so barriers and rates from that state mean little there."], "doubts": ["Some of these results are doubtful; see the notes after them."], "notes_on_the_results": {"doubts": ["TiCl4*, with the layer, moves an atom of the slab by about 1.66 Å, so it doesn't simply lie on the face as that was cut.", "The top, with the layer, moves an atom of the slab by about 1.71 Å, so it doesn't simply lie on the face as that was cut."]}, "run_times": ["a search for a fragment's layers with the learned potential PET-MAD (96 atoms): 2,036 s on 16 vCPUs (AMD EPYC).", "anneals by molecular dynamics, and relaxations with a learned potential, and not DFT (80 atoms): 91 s on one shared H100.", "relaxations with a learned potential, and not DFT (80 atoms): 1 s on one shared H100.", "rev-vdW-DF2 relaxation of a slab in our DFT code, 5 runs (80 atoms): 46 to 89 s each on 16 vCPUs (AMD EPYC).", "rev-vdW-DF2 single point on a slab in our DFT code, with a search for lower electronic states, 3 runs (80 to 85 atoms): 64 to 275 s each on 16 vCPUs (AMD EPYC, Intel Xeon).", "a search for a fragment's poses with the learned potential PET-MAD (77 atoms): 620 s on 16 vCPUs (AMD EPYC).", "a search for a step's saddles with the learned potential PET-MAD, 2 runs (77 to 85 atoms): 496 to 1,336 s each on 16 vCPUs (AMD EPYC).", "a search for a fragment's poses among spectators with the learned potential PET-MAD (85 atoms): 718 s on 16 vCPUs (Intel Xeon).", "rev-vdW-DF2 search for a saddle and its ends in our DFT code, with the learned potential PET-MAD choosing the steps (85 atoms): 761 s on 16 vCPUs (Intel Xeon).", "r²SCAN+rVV10 single point on a slab in our DFT code, with a search for lower electronic states, 2 runs (80 to 85 atoms): 118 to 152 s each on 16 vCPUs (AMD EPYC, Intel Xeon).", "optB88-vdW single point on a slab in our DFT code, with a search for lower electronic states, 2 runs (80 to 85 atoms): 45 to 122 s each on 16 vCPUs (AMD EPYC, Intel Xeon).", "RPBE single point on a slab in our DFT code, with a search for lower electronic states, 2 runs (80 to 85 atoms): 28 to 45 s each on 16 vCPUs (AMD EPYC).", "rev-vdW-DF2 force constants of an adsorbate by finite differences in our DFT code (85 atoms): 266 s on 16 vCPUs (AMD EPYC)."]}